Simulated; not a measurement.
{"formula": "MgMnB4", "space_group": "Pbam", "property": "plasma frequency and Fermi velocity", "method": {"name": "r²SCAN", "program": "The DFT code and BoltzTraP2 26.3.1", "known_error": "In our tests on 28 metals, its plasma frequencies missed the measured ones by 13% in the median and were mostly too high, most of all in the magnets Fe and FeSn, at 1.7 and 2.6 times the measured."}, "notes": ["BoltzTraP2 interpolated the bands from 444 irreducible k-points. The sums over the Fermi surface are at 300 K, without spin–orbit coupling. The plasma frequency is Drude's, unscreened. All electrons are taken to have one mean free path λ, which isn't calculated. Correlations that make electrons heavier are left out.", "These are the figures of the magnetic order that is given, and can change much with that order.", "The remaining notes are on the crystal's structure and ground state.", "r²SCAN can give a metal moments that are too large, or that the real one lacks, and can choose the wrong order."], "caution": "Some of these results are doubtful; see the notes after them.", "structure": {"cell": {"a": 5.82, "b": 11.186, "c": 3.203}, "sites": [["Mg", "4g", 0.1241, 0.1513, 0], ["Mn", "4g", 0.133, 0.4138, 0], ["B", "4h", 0.021, 0.6946, 0.5], ["B", "4h", 0.1156, 0.5493, 0.5], ["B", "4h", 0.1338, 0.9697, 0.5], ["B", "4h", 0.21, 0.8147, 0.5]], "relaxed_in": "r²SCAN", "starting_structure": "a calculated one from the Open Quantum Materials Database"}, "values": {"plasma_frequency_eV": 0.69, "rms_fermi_velocity_1e5_m_per_s": 1.27, "resistivity_times_mean_free_path_1e-16_ohm_m2": 138, "lowest_plasma_frequency_eV": 0.66, "highest_plasma_frequency_eV": 0.75, "resistivity_times_mean_free_path_along_best_axis_1e-16_ohm_m2": 122, "resistivity_times_mean_free_path_along_worst_axis_1e-16_ohm_m2": 153}, "ground_state": {"method": "r²SCAN", "program": "dft", "energy_above_hull_meV_per_atom": 0, "magnetic_order": "antiferromagnetic"}, "notes_on_the_results": {"notes": ["The plasma frequency is 0.75 eV along c, 0.68 along b and 0.66 along a, with a root mean square of 0.69. On their own k-mesh, these sums have 0.099 states per eV and atom at the Fermi level.", "The resistivity times λ is 122 × 10⁻¹⁶ Ω m² along c, 143 along b and 153 along a, with a harmonic mean of 138.", "In this method it has few carriers, whose number rests on a slight overlap of the bands, so these figures are only rough."]}, "run_times": {"this_property": ["r²SCAN single point with band energies, 5 runs (24 atoms, 396 k-points, spin-polarised): from 50 s (bands at 78 k-points) to 1.7 min (bands at 320 k-points) on 16 vCPUs (AMD EPYC), summing to 5.8 min.", "BoltzTraP2, band interpolation and Boltzmann transport, 3 runs (24 atoms, 12 bands): from 4 s (78 irreducible k-points) to 5 s (444 irreducible k-points) on 4 vCPUs (AMD EPYC), summing to 13 s.", "Together these used 93 vCPU-minutes."]}}